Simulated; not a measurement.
{"formula": "Sr2MoO4", "space_group": "Immm", "property": "thermal expansion", "method": {"name": "harmonic phonons by finite displacements in r²SCAN+U", "program": "Our DFT code for the forces and phonopy 4.13 for the interpolation, with our own scripts for the force constants and sums", "known_error": "In our tests of r²SCAN, 11 of 136 crystals with a measured structure had an imaginary mode, and in 7 crystals whose lowest mode was at 20i to 73i cm⁻¹, VASP's lay within 9 cm⁻¹ of it."}, "notes": ["Those differ slightly, which adds to the error of any difference between the runs, and can by itself fail a check.", "Its magnetic state has less symmetry than its space group, as has any distortion that comes with it, which can split modes, and where it makes two kinds of one named point, the softer is listed.", "The electrons are smeared by 0.15 eV, which weakens any anomaly that comes from the Fermi surface.", "r²SCAN can invent an imaginary mode in a magnetic metal: in our test it gave a stable ferromagnet (hcp Co) a large one, in two programs.", "The k-points can move a metal's low modes far: in our tests a denser mesh raised one by half in one metal, and made a large imaginary one real in another.", "The spectrum is that of this magnetic state, and weak moments that the real metal lacks could hide an instability.", "Wavevectors q are in the reciprocal axes of the conventional cell.", "The remaining notes are on the crystal's structure and ground state.", "r²SCAN+U can choose the wrong magnetic order, or give one to a crystal that really has none.", "With a U, an order of the d orbitals can distort a crystal far more than it really does."], "caution": "Some of these results are doubtful; see the notes after them.", "values": {"mean_linear_expansion_at_300_K_1e-6_per_K": null}, "structure": {"cell": {"a": 3.89, "b": 4.021, "c": 12.801}, "sites": [["Sr", "4i", 0, 0, 0.352], ["Mo", "2a", 0, 0, 0], ["O", "2b", 0, 0.5, 0.5], ["O", "2d", 0.5, 0, 0.5], ["O", "4i", 0, 0, 0.1632]], "relaxed_in": "r²SCAN+U (U = 2.7 eV on Mo)", "starting_structure": "a calculated one from the Materials Project"}, "ground_state": {"method": "r²SCAN+U", "program": "our DFT code", "energy_above_hull_meV_per_atom": 7, "magnetic_order": "antiferromagnetic", "kind_of_order_is_decided_in_this_method": false}, "notes_on_the_results": {"notes": ["No expansion was calculated, since the quasi-harmonic approximation needs every phonon to be real.", "The imaginary modes weren't calculated again with more k-points, although too few can make one where the bands are steep.", "There are imaginary modes at 2 of the 6 wavevectors that were calculated. The lowest calculated mode is 893i cm⁻¹ at q = (1/2, 1/2, 0). It has 100% of its kinetic energy on O. O moves furthest. So the crystal, as calculated, would distort at 0 K.", "With a Hubbard U, so large an imaginary mode probably means that the electrons' calculated state is itself unstable, or nearly so, to an order of charges or orbitals that its cell or symmetry leaves out. It then doesn't show that the real crystal distorts. So none of its frequencies counts as a value.", "Its d or f orbitals are ordered, and how its modes split depends on which of their states the search found.", "The remaining notes are on the crystal's structure and ground state.", "The crystal's relaxation began in space group I4/mmm with 7 atoms in the primitive cell, and didn't keep that symmetry.", "The magnetic order is undecided, since the states that were compared may fill their orbitals differently.", "Against the structure on which the magnetic orders were first compared, the lowest one's relaxation strains the crystal by up to 1.7%.", "The crystal comes out as a metal with its U, which suits insulators: a U favours moments, and an order of charges or orbitals that would open a gap can be missed."]}, "run_times": {"this_property": ["Our DFT code, r²SCAN+U single point, 49 runs (spin-polarised): from 26 s (14 atoms, 480 k-points) to 2.1 min (28 atoms, 240 k-points) on 16 vCPUs (AMD EPYC), summing to 53 min.", "Our DFT code, r²SCAN+U single point, 22 runs (28 atoms, 240 k-points, spin-polarised): 3.1 to 11 min each on 16 vCPUs, summing to 1.7 h.", "phonopy, phonon spectrum and thermal properties from given force constants (7 atoms): 2 s on 4 vCPUs (AMD EPYC).", "phonopy, phonon density of states from given force constants (7 atoms): 1 s on 4 vCPUs (AMD EPYC).", "Together these used 41 vCPU-hours."]}}